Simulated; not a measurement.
{"step": "Mo((CH3)3CN)2(N(CH3)2)2(NH2)* → Mo((CH3)3CN)2(HN(CH3)2)(N(CH3)2)(NH)*", "face": "β-Mo₂N(001)", "about": "Part of a network of reactions for the thermal atomic layer deposition of Mo2N on itself. The slab was cut from the crystal at rev-vdW-DF2's lattice (a = 4.244, c = 7.987 Å), and is 10.3 Å thick, with its lowest 67% of atoms held and Mo and N outermost. In rev-vdW-DF2 it had the lowest surface energy of 12 endings with the film's own formula, of 8 low-index faces that aren't polar, each in its smallest cell. In rev-vdW-DF2's tests of this slab with Cl, CO and an adatom, a finer k-mesh than the energies' moved an energy of adsorption by up to 0.03 eV (1.3%), a wider cell (where the site was the same) by 0.01 eV (0.4%), and more held layers by 0.01 eV (0.6%), where the percentages are of those energies' mean size. In rev-vdW-DF2 3.5% of the bulk crystal's phonon modes are imaginary, down to 125i cm⁻¹, so it may distort, though this slab didn't. By that functional's static energies this ending would take up more N wherever the film is stable, so a lone fragment here binds to a face that would probably be partly covered. Vibrations are taken on a rigid slab, so by the reduced mass the stretch of a bond to one of its N, other than H's, can be a quarter or more too low. The film is taken to be this form of the crystal, though it may grow in another, or be amorphous.", "method": "Plane-wave PAW DFT in our DFT code. rev-vdW-DF2 made the structures and vibrations, from starts that learned potentials proposed, and r²SCAN+rVV10, optB88-vdW and RPBE are single points on those structures. optB88-vdW is close kin to rev-vdW-DF2, so their agreement shows little, and RPBE has no dispersion, so it binds large fragments too weakly. A star marks what is adsorbed. Each fragment is alone in its cell on a clean face, where a film that grows is crowded and rough. Energies are electronic, with no zero-point energy unless they say so. The slab is Mo108N54, with its lowest 108 atoms held, in a cell of 1.62 nm² by 30 Å, with a dipole correction. Its k-mesh is 2×2 shifted for structures and 2×2 shifted for energies, which are extrapolated from a Gaussian smearing of 0.2 eV. Each energy had a search for lower electronic states. rev-vdW-DF2's also tested for a magnet, and the other methods have spin only where it found one. Wavenumbers are with the slab held still, so by the reduced mass the stretch of a bond to one of its atoms is too low, by up to about half where that atom is much the lighter. Reactants and products are each at their lowest found, and apart, from runs that aren't among those timed here. Atoms count as bonded within 1.22 times the sum of their covalent radii plus 0.1 Å, and hollows of different stacking aren't told apart.", "search": "The learned potential PET-MAD began 36 scans and 80 guesses with the bonds half made, and refined the lowest, which it also tried at 24 other places. Another learned potential climbed from 32 copies of the lowest tops. DFT tried 2 of the lowest paths, and a lower one may exist. Moves between sites and conformers are taken to be faster than the step. One calculator jumped between all these structures, which is the likely cause of any warning on its trajectory's energy.", "known_errors": ["Against 15 barriers of small molecules on Ru, Rh, Ir and NiAl, derived from measurements (three are those of functionals that match molecular beams, one of them RPBE), the mean absolute error was 0.41 eV (46% of the mean size) in rev-vdW-DF2, 0.50 (55%) in r²SCAN+rVV10, 0.35 (39%) in optB88-vdW and 0.16 (18%) in RPBE. On average rev-vdW-DF2 put the 7 from the gas 0.56 eV (77%) too low, the 5 splittings on the surface 0.29 eV (31%) too low and the 3 recombinations 0.28 eV (22%) too high. In rev-vdW-DF2, 29 differences between them of over 0.2 eV (0.87 on average) were 58% off, and 86% had the right sign. So rev-vdW-DF2 missed our pass mark (0.2 eV and 25%, with differences under 50% off and 85% right in sign). RPBE met it. Trends between faces are barely tested. No measured case had a halogen, a precursor or a large ligand, or was on Mo or a silicide.", "In all 26 whole reactions that were checked against tabulated enthalpies (of metal halides, carbonyls and RuO₄), all four methods put the way from the gaseous precursor to the film too far uphill, by a mean 1.6 to 1.9 eV a molecule (47% to 57% of the mean size). Their spread doesn't show this error, and how it's shared among the steps is unknown.", "A random 162 steps were searched again on PET-MAD alone, about three times as hard and from another seed. In rev-vdW-DF2 its top was over 0.1 eV lower (about 14% of a typical barrier) in 24, and that much higher in 11. Only 10 of the lower ones were converged saddles that lead to the products, and those were at most 0.5 eV lower.", "As a test of the program alone, VASP made r²SCAN+rVV10 single points on the same structures for 1099 steps of smaller fragments without spin. Its barriers differed from our DFT code's by a mean 0.004 eV (0.6% of their mean size), and by at most 0.03."], "outcome": "The top is a saddle that was converged on DFT's forces, with a negative curvature along its mode. DFT relaxations from its two sides gave the structures before and after it. Those could stop at 0.05 eV/Å, so either may be a shelf and no true minimum.", "top_above_the_reactants_eV": {"rev-vdW-DF2": 2.2, "r²SCAN+rVV10": 2.4, "optB88-vdW": 2.16, "RPBE": 1.38, "range": "1.02 eV, 50% of their mean size (0.24 eV without RPBE)"}, "reaction_energy_eV": {"rev-vdW-DF2": 0.17, "r²SCAN+rVV10": 0.2, "optB88-vdW": 0.17, "RPBE": 0.08, "range": "0.12 eV, 77% of their mean size (0.03 eV without RPBE)", "signs": "agree"}, "rates": {"about": "By transition-state theory, at kT/h over the highest in free energy of the top and the two sides, with no tunnelling, diffusion or count of equivalent paths. Where two fragments meet, a constant is per site, and is to be multiplied by both coverages. The adsorbate's atoms vibrate harmonically on a rigid slab, with imaginary modes and those under 50 cm⁻¹ raised to that, which understates the entropy of what is loosely bound.", "°C": [200, 300, 400], "forward": {"rev-vdW-DF2_zero_point_change_to_the_top_eV": -0.13, "rev-vdW-DF2_prefactor_over_the_top_at_300_°C_per_s": "1.9e+14", "log10_rate_constant_per_s": {"rev-vdW-DF2": [-7.8, -3.9, -1.1], "r²SCAN+rVV10": [-9.9, -5.6, -2.6], "optB88-vdW": [-7.4, -3.6, -0.9], "RPBE": [0.9, 3.3, 5.0], "range": [10.8, 8.9, 7.6], "range_without_RPBE": [2.5, 2.0, 1.7]}}, "backward": {"rev-vdW-DF2_zero_point_change_to_the_top_eV": -0.16, "rev-vdW-DF2_prefactor_over_the_top_at_300_°C_per_s": "5.0e+13", "log10_rate_constant_per_s": {"rev-vdW-DF2": [-6.2, -2.7, -0.2], "r²SCAN+rVV10": [-8.1, -4.2, -1.5], "optB88-vdW": [-5.8, -2.4, 0.1], "RPBE": [1.5, 3.7, 5.2], "range": [9.6, 7.9, 6.7], "range_without_RPBE": [2.3, 1.8, 1.6]}}}, "in_rev-vdW-DF2": {"apart": {"Mo((CH3)3CN)2(N(CH3)2)2(NH2)*": "Mo to 4 Mo; H to 1 Mo (×3); N to 1 Mo (×4); C to 1 Mo", "Mo((CH3)3CN)2(HN(CH3)2)(N(CH3)2)(NH)*": "Mo to 4 Mo; H to 1 Mo (×2); N to 1 Mo (×4)"}, "along_the_path": {"before": {"eV_against_the_top_on_the_structures_mesh": -0.86, "parting_N48–H49_Å": 1.02, "forming_N34–H49_Å": 2.52, "bonded": "Mo to 2 Mo; H to 1 Mo (×2); N to 1 Mo (×3)"}, "top": {"eV_against_the_top_on_the_structures_mesh": 0.0, "parting_N48–H49_Å": 1.25, "forming_N34–H49_Å": 1.34, "bonded": "Mo to 2 Mo; H to 1 Mo (×2); N to 1 Mo (×3)"}, "after": {"eV_against_the_top_on_the_structures_mesh": -1.03, "parting_N48–H49_Å": 3.18, "forming_N34–H49_Å": 1.05, "bonded": "Mo to 3 Mo; N to 1 Mo (×3)"}}, "at_the_top": {"bonds_to_the_slab_Å": {"Mo1–Mo(s)": [3.27, 3.29], "H12–Mo(s)": [2.11], "N15–Mo(s)": [2.1], "H33–Mo(s)": [2.15], "N43–Mo(s)": [2.23], "N48–Mo(s)": [2.06]}, "own_bonds_Å": {"C2–C6": 1.54, "C6–C7": 1.54, "C6–C11": 1.54, "Mo1–N15": 1.97, "C6–N15": 1.5, "C16–C20": 1.54, "C20–C21": 1.54, "C20–C25": 1.54, "Mo1–N29": 1.76, "C20–N29": 1.45, "Mo1–N34": 2.32, "C30–N34": 1.44, "N34–C35": 1.45, "Mo1–N43": 2.19, "C39–N43": 1.46, "N43–C44": 1.47, "Mo1–N48": 2.13, "N34–H49": 1.34, "N48–H49": 1.25}, "bader_charge_e": -0.99, "bader_charges_e": {"Mo1": 1.97, "C2": 0.02, "C6": 0.34, "C7": 0.02, "C11": -0.03, "N15": -1.12, "C16": 0.03, "C20": 0.38, "C21": 0.03, "C25": 0.03, "N29": -1.0, "C30": 0.33, "N34": -1.08, "C35": 0.34, "C39": 0.29, "N43": -1.08, "C44": 0.27, "N48": -1.28}, "work_function_eV": {"clean": 4.16, "with_it": 3.09}, "d_band_centre_of_the_bonded_atoms_when_clean_eV": -0.3, "largest_move_of_a_slab_atom_Å": 0.24, "wavenumbers_cm-1": "1273i 49 52 57 70 85 89 96 100 114 126 140 144 151 176 179 196 206 208 214 225 241 251 258 262 271 273 284 294 298 306 310 321 345 360 367 370 377 385 389 402 410 437 468 477 488 498 516 530 553 565 591 602 616 767 773 787 870 877 890 895 897 898 927 928 938 980 989 1005 1007 1009 1017 1020 1055 1065 1103 1107 1114 1127 1147 1177 1180 1182 1185 1189 1192 1195 1270 1313 1315 1319 1336 1341 1342 1354 1372 1384 1399 1400 1405 1408 1416 1422 1429 1430 1432 1433 1436 1436 1443 1447 1453 1457 1461 1462 1467 1471 1477 1584 2577 2611 2665 2791 2821 2834 2848 2859 2891 2927 2941 2946 2950 2951 2960 2964 2970 3005 3011 3013 3014 3015 3020 3027 3028 3031 3040 3058 3062 3074 3357", "structure_Å": "Mo1 0.00 0.00 2.54; C2 1.17 2.52 4.36; H3 2.00 1.80 4.35; H4 1.46 3.40 4.97; H5 0.30 2.04 4.83; C6 0.81 2.98 2.94; C7 -0.42 3.89 3.03; H8 -0.72 4.24 2.02; H9 -1.27 3.37 3.49; H10 -0.19 4.79 3.62; C11 2.02 3.80 2.43; H12 1.67 4.37 1.53; H13 2.89 3.16 2.23; H14 2.31 4.56 3.16; N15 0.50 1.83 2.03; C16 -1.26 -1.94 5.67; H17 -1.66 -2.18 6.66; H18 -0.34 -2.52 5.51; H19 -2.00 -2.26 4.92; C20 -0.98 -0.43 5.56; C21 -2.27 0.37 5.83; H22 -3.09 0.04 5.18; H23 -2.58 0.23 6.87; H24 -2.10 1.44 5.66; C25 0.05 -0.04 6.64; H26 -0.34 -0.31 7.63; H27 1.00 -0.57 6.49; H28 0.25 1.04 6.64; N29 -0.47 -0.14 4.23; C30 3.30 -0.01 2.52; H31 3.73 0.74 3.22; H32 4.13 -0.70 2.24; H33 3.00 0.61 1.65; N34 2.15 -0.70 3.05; C35 2.48 -1.27 4.34; H36 3.39 -1.90 4.27; H37 2.68 -0.50 5.11; H38 1.65 -1.91 4.69; C39 -2.82 -1.23 2.33; H40 -3.07 -1.16 3.40; H41 -2.26 -2.15 2.16; H42 -3.82 -1.28 1.81; N43 -2.08 -0.05 1.87; C44 -2.85 1.13 2.28; H45 -2.31 2.06 2.05; H46 -3.07 1.12 3.36; H47 -3.87 1.12 1.79; N48 0.41 -1.99 1.90; H49 1.51 -1.67 2.38; H50 -0.09 -2.73 2.41; Mo(s) -1.65 -0.09 -0.31; Mo(s) 0.58 1.89 -0.07; Mo(s) 2.63 4.16 -0.34; Mo(s) 2.71 -0.11 -0.35; Mo(s) 0.55 -2.14 -0.15"}}, "doubts": ["Some of these results are doubtful; see the notes after them."], "notes_on_the_results": {"doubts": ["The top had the program's warning on its electronic state: density in vacuum."]}, "run_times": ["a search for a fragment's poses with the learned potential PET-MAD (212 atoms): 2,490 s on 16 vCPUs (Intel Xeon).", "a search for a step's saddles with the learned potential PET-MAD (212 atoms): 5,435 s on 16 vCPUs (AMD EPYC).", "rev-vdW-DF2 search for a saddle and its ends in our DFT code, with the learned potential PET-MAD choosing the steps, 2 runs (212 atoms): 3,827 to 4,904 s each on 16 vCPUs (AMD EPYC, Intel Xeon).", "rev-vdW-DF2 relaxation of a slab in our DFT code (162 atoms): 446 s on 16 vCPUs (Intel Xeon).", "rev-vdW-DF2 single point on a slab in our DFT code, with a search for lower electronic states, 3 runs (162 to 212 atoms): 199 to 1,146 s each on 16 vCPUs (AMD EPYC, Intel Xeon).", "r²SCAN+rVV10 single point on a slab in our DFT code, with a search for lower electronic states, 2 runs (162 to 212 atoms): 382 to 519 s each on 16 vCPUs (AMD EPYC, Intel Xeon).", "optB88-vdW single point on a slab in our DFT code, with a search for lower electronic states, 2 runs (162 to 212 atoms): 121 to 351 s each on 16 vCPUs (AMD EPYC, Intel Xeon).", "RPBE single point on a slab in our DFT code, with a search for lower electronic states, 2 runs (162 to 212 atoms): 101 to 158 s each on 16 vCPUs (Intel Xeon).", "searches for saddles and their ends with a learned potential, and not DFT (212 atoms): 37 s on one shared H100.", "rev-vdW-DF2 force constants of an adsorbate by finite differences in our DFT code, 9 runs (212 atoms): 2,234 to 8,140 s each on 16 vCPUs (AMD EPYC, Intel Xeon)."]}